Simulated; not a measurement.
{"fragment": "Co(CO)2", "formula": "CoC2O2", "face": "CoAl(110)", "about": "Part of a network of reactions for the thermal atomic layer deposition of CoAl on itself. The slab was cut from the crystal at rev-vdW-DF2's lattice (a = 2.839 Å), and is 6.2 Å thick, with its lowest 50% of atoms held and Al and Co outermost. It's the face that NiAl and RhAl have lowest in rev-vdW-DF2, and its surface energy is 5% above that of CoAl's own lowest, (210), at the middle of the film's range of chemical potentials. In rev-vdW-DF2's tests of this slab with Cl, CO and an adatom, a finer k-mesh than the energies' moved an energy of adsorption by up to 0.02 eV (0.8%), a wider cell (where the site was the same) by 0.006 eV (0.3%), and more held layers by 0.04 eV (1.9%), where the percentages are of those energies' mean size. The clean slab has no moment in rev-vdW-DF2, but r²SCAN+rVV10 has a magnetic state that is 41 meV an atom lower, which isn't used.", "method": "Plane-wave PAW DFT. rev-vdW-DF2 made the structures and vibrations, from starts that learned potentials proposed, and r²SCAN+rVV10, optB88-vdW and RPBE are single points on those structures. optB88-vdW is close kin to rev-vdW-DF2, so their agreement shows little, and RPBE has no dispersion, so it binds large fragments too weakly. A star marks what is adsorbed. Each fragment is alone in its cell on a clean face, where a film that grows is crowded and rough. Energies are electronic, with no zero-point energy unless they say so. The slab is Al32Co32, with its lowest 32 atoms held, in a cell of 0.91 nm² by 22.5 Å, with a dipole correction. Its k-mesh is 2×2 shifted for structures and 3×3 shifted for energies, which are extrapolated from a Gaussian smearing of 0.2 eV. Each energy had a search for lower electronic states. rev-vdW-DF2's also tested for a magnet, and the other methods have spin only where it found one. Free molecules and solids were relaxed in rev-vdW-DF2 too, in cells and meshes of their own, and each method has one cutoff for them and the slab. Atoms count as bonded within 1.22 times the sum of their covalent radii plus 0.1 Å, and hollows of different stacking aren't told apart. Wavenumbers are with the slab held still, so by the reduced mass the stretch of a bond to one of its atoms is too low, by up to about half where that atom is much the lighter.", "search": "The learned potential PET-MAD relaxed 112 starts, which were made by docking it at random sites. It then tried 96 changes to the lowest. Another learned potential relaxed 144 more starts. DFT relaxed 5 of the proposed structures.", "known_errors": ["Against 9 binding energies of H, O and small molecules on Ru, Rh and Ir, derived from measurements, the mean absolute error was 0.33 eV (29% of the mean size) in rev-vdW-DF2, 0.49 (43%) in r²SCAN+rVV10, 0.33 (29%) in optB88-vdW and 0.29 (25%) in RPBE. In rev-vdW-DF2, all of them were too strong. RPBE's error is mostly that of NH₃ and two alkanes, which it binds too weakly or not at all. In rev-vdW-DF2, 7 differences between them of over 0.2 eV (0.61 on average) were 25% off, and 100% had the right sign. So rev-vdW-DF2 missed our pass mark (0.2 eV and 25%, with differences under 50% off and 85% right in sign). Trends between faces are barely tested. No measured case had a halogen, a precursor or a large ligand, or was on Mo or a compound.", "In all 26 whole reactions that were checked against tabulated enthalpies (of metal halides, carbonyls and RuO₄), all four methods put the way from the gaseous precursor to the film too far uphill, by a mean 1.6 to 1.9 eV a molecule (47% to 57% of the mean size). Their spread doesn't show this error, and how it's shared among the steps is unknown.", "A random 75 early fragments were searched again, about three times as hard and from another seed. In rev-vdW-DF2 that found a state over 0.1 eV lower (3% of a mean formation energy) in 6 of them, by at most 0.8 eV. The larger ones among them had had about 50 to 65 starts on PET-MAD, where later ones have 112."], "formation_energy_eV": {"reaction": "Co(solid) + 2 CH4(g) + 2 H2O(g) → Co(CO)2* + 6 H2(g)", "rev-vdW-DF2": 2.25, "optB88-vdW": 2.16, "RPBE": 3.02, "range": "0.86 eV, 35% of their mean size (0.09 eV without RPBE)", "signs": "agree"}, "in_rev-vdW-DF2": {"bonded": "Co to 2 Al and 2 Co; C to 1 Co; C to 2 Al and 2 Co", "bonds_to_the_slab_Å": {"Co1–Co(s)": [2.23, 2.5], "Co1–Al(s)": [2.67, 2.67], "C2–Co(s)": [1.81], "C4–Co(s)": [1.81, 1.95], "C4–Al(s)": [2.48, 2.48]}, "own_bonds_Å": {"Co1–C2": 1.89, "C2–O3": 1.19, "Co1–O5": 1.96, "C4–O5": 1.25}, "bader_charge_e": -1.17, "bader_charges_e": {"Co1": 0.22, "C2": 0.61, "O3": -1.08, "C4": 0.17, "O5": -1.09}, "work_function_eV": {"clean": 5.0, "with_it": 5.27}, "d_band_centre_of_the_bonded_atoms_when_clean_eV": -0.72, "moment_of_the_cell_μB": 0.96, "largest_move_of_a_slab_atom_Å": 0.22, "wavenumbers_cm-1": "56 74 101 151 193 253 331 371 394 417 430 447 479 1441 1762", "poses_and_their_eV_above_it_on_the_structures_mesh": [["Co to 2 Al and 2 Co; C to 1 Co; C to 2 Al and 2 Co", 0.0], ["Co to 2 Al and 2 Co; C to 1 Co; C to 1 Al and 2 Co", 0.2], ["Co to 2 Al and 2 Co; C to 1 Al and 2 Co (×2)", 0.22], ["Co to 2 Al and 2 Co; C to 1 Co", 0.42], ["Co to 2 Al and 2 Co; C to 1 Co (×2)", 0.43]], "structure_Å": "Co1 0.00 0.00 1.70; C2 1.09 1.54 1.81; O3 1.36 1.92 2.91; C4 -1.40 -1.97 1.20; O5 -1.07 -1.52 2.32; Al(s) -1.46 1.47 0.02; Al(s) 1.88 -0.89 0.02; Co(s) 1.05 1.49 0.00; Co(s) -0.64 -0.90 -0.24; Al(s) -3.16 -0.78 -0.06; Al(s) 0.32 -3.24 -0.06; Co(s) -2.14 -3.02 -0.07"}, "notes_on_the_results": {"doubts": ["It has a ligand that touches its Co only by another atom than the usual C, which is 2.47 Å away.", "It has a moment, but r²SCAN+rVV10 would make the whole slab a magnet. So that method ran without spin, and its energy includes rev-vdW-DF2's change with spin, of -0.15 eV.", "The solid metal has r²SCAN+rVV10's own change with spin, which is larger than rev-vdW-DF2's. So no energy against it is given in that method where the surface takes rev-vdW-DF2's."]}, "run_times": ["a search for a fragment's poses with the learned potential PET-MAD (69 atoms): 762 s on 16 vCPUs (AMD EPYC).", "relaxations with a learned potential, and not DFT (69 atoms): 25 s on one shared H100.", "rev-vdW-DF2 relaxation of a slab, 6 runs (64 to 69 atoms): 17 to 335 s each on 16 vCPUs (AMD EPYC, Intel Xeon).", "rev-vdW-DF2 single point on a slab, with a search for lower electronic states, 4 runs (64 to 69 atoms): 11 to 624 s each on 16 vCPUs (AMD EPYC).", "r²SCAN+rVV10 single point on a slab, with a search for lower electronic states, 2 runs (64 to 69 atoms): 62 to 100 s each on 16 vCPUs (AMD EPYC).", "optB88-vdW single point on a slab, with a search for lower electronic states, 2 runs (64 to 69 atoms): 23 to 303 s each on 16 vCPUs (AMD EPYC).", "RPBE single point on a slab, with a search for lower electronic states, 2 runs (64 to 69 atoms): 15 to 902 s each on 16 vCPUs (AMD EPYC).", "rev-vdW-DF2 force constants of an adsorbate by finite differences in the DFT code (69 atoms): 536 s on 16 vCPUs (AMD EPYC)."]}